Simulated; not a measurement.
{"formula": "KPt2Te3", "space_group": "R-3m", "property": "effective masses", "method": {"name": "r²SCAN+rVV10 without spin–orbit coupling or phonons, as the bare bands' conductivity masses, averaged over each edge's carriers at 300 K", "program": "The DFT code and BoltzTraP2 26.3.1", "known_error": "In our tests against HSE06 with spin–orbit coupling, r²SCAN's mean masses were 8% off for the electrons of 12 semiconductors and 13% off for the holes of nine, which were mostly too light."}, "notes": ["A carrier's mass is the harmonic mean over directions.", "The distance to the next band is the least at one k-point, among the states within 0.1 eV of the edge.", "Spin–orbit coupling on its heavy atoms can change the masses markedly.", "Coordinates of k are in the reciprocal axes of the conventional cell.", "The remaining notes are on the crystal's structure and ground state.", "Without spin–orbit coupling, a narrow gap in r²SCAN+rVV10 of a compound of Sb, Te, Hg or Tl can be too wide as well as too narrow.", "With spin–orbit coupling a gap in r²SCAN+rVV10 is usually too narrow, so it needn't be nearer the real one than the gap without."], "values": {"electron_mass_mₑ": 0.27, "electron_masses_by_direction_mₑ": {"in the ab plane": 0.25, "along c": 0.32}, "electron_density_of_states_mass_mₑ": 0.55, "effective_density_of_conduction_states_at_300_K_per_cm3": 1e+19, "conduction_bottom_at": "zone-boundary point k = (0, 0.5, 1)", "distance_to_the_next_conduction_band_eV": 0.23, "hole_mass_mₑ": 0.55, "hole_masses_by_direction_mₑ": {"in the ab plane": 0.59, "along c": 0.49}, "hole_density_of_states_mass_mₑ": 2.4, "effective_density_of_valence_states_at_300_K_per_cm3": 9.4e+19, "valence_top_at": "zone-boundary point k = (0, 0.5, 1)", "distance_to_the_next_valence_band_eV": 0.4}, "structure": {"cell": {"a": 7.935, "c": 19.353}, "sites": [["K", "6c", 0, 0, 0.2104], ["Pt", "3a", 0, 0, 0], ["Pt", "9e", 0.5, 0, 0], ["Te", "18h", 0.1624, 0.8376, 0.5984]], "relaxed_in": "r²SCAN+rVV10", "starting_structure": "a calculated one, made by putting other elements into a structure from the Materials Project or the Crystallography Open Database and relaxing it with the learned potential PET-OMat"}, "ground_state": {"method": "r²SCAN+rVV10", "program": "dft", "energy_above_hull_meV_per_atom": 0, "magnetic_order": "none"}, "run_times": {"this_property": ["r²SCAN+rVV10 single point with band energies, 6 runs (12 atoms, 4×4×4 k-mesh): from 4 s (bands at 28 k-points) to 22 s (bands at 320 k-points) on 16 vCPUs (AMD EPYC), summing to 85 s.", "BoltzTraP2, band interpolation and Boltzmann transport (12 atoms, 4 bands, 662 irreducible k-points): 22 s on 4 vCPUs (AMD EPYC).", "Together these used 24 vCPU-minutes."]}}